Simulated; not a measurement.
{"property": "core-level binding energies and their shifts (XPS)", "surface": "Ge(111), with one H on each top Ge atom", "species": "What this step leaves on the surface.", "step": "Ligand exchange on a hydrogen-ended face, on Ge(111), with one H on each top Ge atom: MoO₂Cl₂ binds at Ge–H and loses Cl as HCl", "equation": "Ge–H* + MoO₂Cl₂ → Ge–MoO₂Cl* + HCl", "notation": "A star marks what is bound to the surface.", "molecules": ["MoO₂Cl₂, dichlorodioxomolybdenum", "HCl, hydrogen chloride"], "structure_from": "r²SCAN+rVV10 in our DFT code relaxed it, after a search with a learned potential. In that functional the step's energy is +0.46 eV, where a negative one is downhill. That doesn't show that the step occurs, and the product may have lower forms.", "series": ["Core levels after a step on several surfaces: MoO₂Cl₂ binds at X–H and loses Cl as HCl, changing the surface"], "slab": "The slab was cut from the bulk crystal, with 3 bilayers and an H-capped back. The lowest bilayer and its H are held. Here its cell has 54 Ge, 17 H, Mo, 2 O and Cl in all, on 1.25 nm², which makes 0.80 of the added species per nm².", "definition": "A binding energy is the energy that takes one electron out of that atom's core shell, with the other electrons relaxed and the nuclei held, as in the main line of an X-ray photoelectron spectrum (XPS). It counts from the clean face's vacuum level, with the substrate's own lines held where they are on the clean face, as spectra are aligned in practice. A measured spectrum counts from the sample's Fermi level, and so lies several eV lower, so it's the distances between the lines here, the substrate's included, that compare with one. A shift is this line less the other, so that a positive one is a higher binding energy. Its initial-state part is the change in the depth of the shell's Kohn–Sham level without a hole, and its final-state part is the rest, which is negative where the hole is better screened. Satellites, multiplets and vibrations are left out.", "method": "Plane-wave PAW DFT in VASP 6.6.1, in r²SCAN, HSE06 and PBEsol, all on that one structure, with a cutoff of 450 eV, real-space projectors, Gaussian smearing of 0.05 eV, a shifted 2×2 mesh, and the Coulomb kernel cut off across the vacuum. The PAW files are Ge_d, H, Mo_sv, O and Cl_GW. Each energy is the difference of two self-consistent total energies, with and without the hole (ΔSCF). The hole is spherical and has no spin, and the rest of the core is frozen. The runs have no spin. The electron leaves the slab. Our own classical correction turns the thin slab, with a hole in every cell, into a thick solid with one hole. It treats the hole as a charge in a layered dielectric (after Komsa and Pasquarello, Phys. Rev. Lett. 110, 095505, 2013), whose permittivity is the slab's own answer to a field in r²SCAN. With a hole the bands' fillings are held, with few or no empty bands, so VASP's warnings of too few bands and of their order are expected. The energy is minimised until a step gains under 3 meV, or for at most 16 steps (twice, if those still gain over 30), in PBEsol from the ground state's orbitals, and then in each other functional from the last one's. That aims at the state which grows out of the ground state, though where the hole pulls an empty level down, electrons can drift into it. Ge's 3d shell is in the valence, so a hole in its 3p shell stands in for one in 3d. HSE06 took one point of that mesh, plus r²SCAN's change from there to the whole mesh. Charges are Bader's, from critic2, and count the hole's own. They're only a rough guide to a shift, since a hole makes its atom's basin swell, and the border between two atoms of one element moves easily. So a species' gain of Bader electrons overstates what the hole draws from the slab, most of all where its atom is bonded to the surface. A bond here is a distance within about 0.4 Å of the sum of two covalent radii.", "scale": "", "known_errors": "Our lab check was on bare and ended faces of Si, Ge, diamond and SiC, small organic molecules on Si and Ge, and bare III–V faces. r²SCAN missed 31 measured shifts between two lines of one element in one sample by 0.12 eV on average, or 25% of their mean size (HSE06 by 0.12 eV and PBEsol by 0.14 eV), and by 0.6 at most, and had the right sign in 24 of the 25 of 0.2 eV or more. It missed 6 distances between lines of unlike elements by 0.17 eV on average, or 0.06% (HSE06 by 0.16 eV and PBEsol by 0.24 eV), and by 0.3 at most. In a change of those from one species or surface to another it missed by 0.23 eV, or 25% of the changes' mean size. That met our own marks. It had no case like this one, with such a species on this sort of substrate, so these values' errors may be larger. A transition metal's own line in a compound is less sure: r²SCAN missed 6 measured shifts of Ti, Cr, Fe and Co between gases by 0.45 eV on average, or 18% (HSE06 by 0.30 eV). The scale of Mo is set in a metallic crystal, and carries over to other materials less well. On such scales r²SCAN's binding energies of gases were off from measurements by -0.1 to +0.1 eV for Sn, -1.2 to -0.3 eV for Ti, -1.1 to -0.3 eV for Cr, +0.3 to +0.4 eV for Fe and +0.2 to +0.9 eV for Co (at most 0.3%), and no other element was tested. A distance between such a line and another element's has that error too, and shifts between like compounds should be surer. On the molecules by which we chose the PAW files, r²SCAN's shifts differed on average from those of all-electron PySCF, whose whole core relaxes, by 0.17 eV for Mo (3%; 4 molecules; 0.04 eV in the final-state part alone), 0.09 eV for Cl (3%; 7 molecules; 0.03 eV in the final-state part alone), 0.03 eV for O (2%; 8 molecules; 0.05 eV in the final-state part alone) and 0.04 eV for Ge (1%; 5 molecules; 0.10 eV in the final-state part alone). In tests on a few insulators and semiconductors, a line moved by 0.03 eV on average and 0.16 at most with the holes twice as far apart, at the same coverage (21 holes, in PBEsol); by 0.03 eV on average and 0.10 at most with a thicker slab (9 holes, in PBEsol); by 0.01 eV on average and 0.08 at most with a finer k-mesh (15 holes, in PBEsol); by 0.03 eV on average and 0.13 at most with a cutoff of 600 eV and exact projectors (9 holes, in r²SCAN). No shift of a surface species from a free molecule was checked against measurements, and such a one also has the error of the face's vacuum level. The lines are for this coverage, and include the field of the species in the other cells. In three PBEsol tests outside metals, a quarter of the coverage moved a line by 0.14 to 0.37 eV, or 14 to 27% of the species' change to the vacuum level. A line also depends on its structure: bonds 0.02 Å shorter moved one molecule's Hf 4f by 0.22 eV.", "substrate": {"about": "Its own lines are of a hole on one atom near the clean slab's middle, which is only 4 Å under its outermost atoms, moved by their initial-state shifts to the mean of that element's atoms there.", "binding_energy_eV": {"Ge 3d5/2": {"r²SCAN": 33.76, "HSE06": 33.82, "PBEsol": 33.82}}, "electronic_permittivity_in_the_slab's_middle_in_r²SCAN": 13.6, "change_of_the_vacuum_level_from_the_clean_face's_in_r²SCAN_eV": 0.41}, "lines": [{"line": "Mo 3d5/2", "atom": "Mo1", "which_is": "Mo in ClMoO2, bonded to 2 O and Cl, and to Ge of the surface", "atoms_like_it_with_itself": 1, "bond_lengths_ang": {"O": [1.69, 1.69], "Cl": [2.26], "surface Ge": [2.57]}, "height_over_the_clean_face's_outermost_heavy_atom_ang": 2.5, "doubt": "Its energy was slow to settle, probably as electrons drifted into a level that the hole pulls down. So every functional's value may include some or all of that transfer, and a measured line may be split, or lie higher. ", "binding_energy_eV": {"r²SCAN": 235.36, "HSE06": 235.95, "PBEsol": 235.03}, "shifts": [{"from": "free MoO2Cl2's Mo bonded to 2 O and 2 Cl", "eV": {"r²SCAN": -4.25, "HSE06": -4.33, "PBEsol": -4.11}, "initial-state_part_in_r²SCAN_eV": -1.33, "final-state_part_in_r²SCAN_eV": -2.92}], "in_r²SCAN": {"bader_charge_without_and_with_the_hole_e": [2.07, 1.68], "species'_gain_of_bader_electrons_with_the_hole": 0.82, "correction_for_the_hole's_images_already_included_eV": 2.36}}, {"line": "Cl 2p3/2", "atom": "Cl2", "which_is": "Cl in ClMoO2, bonded to Mo", "atoms_like_it_with_itself": 1, "bond_lengths_ang": {"Mo": [2.26]}, "height_over_the_clean_face's_outermost_heavy_atom_ang": 3.5, "doubt": "Its energy was slow to settle, probably as electrons drifted into a level that the hole pulls down. So every functional's value may include some or all of that transfer, and a measured line may be split, or lie higher. ", "binding_energy_eV": {"r²SCAN": 204.0, "HSE06": 204.07, "PBEsol": 203.99}, "shifts": [{"from": "free MoO2Cl2's Cl bonded to Mo", "eV": {"r²SCAN": -2.54, "HSE06": -2.52, "PBEsol": -2.57}, "initial-state_part_in_r²SCAN_eV": -0.66, "final-state_part_in_r²SCAN_eV": -1.88}], "in_r²SCAN": {"bader_charge_without_and_with_the_hole_e": [-0.51, 0.1], "species'_gain_of_bader_electrons_with_the_hole": 0.42, "correction_for_the_hole's_images_already_included_eV": 2.7}}, {"line": "O 1s", "atom": "O3", "which_is": "O in ClMoO2, bonded to Mo", "atoms_like_it_with_itself": 2, "bond_lengths_ang": {"Mo": [1.69]}, "height_over_the_clean_face's_outermost_heavy_atom_ang": 2.9, "doubt": "Its energy was slow to settle, probably as electrons drifted into a level that the hole pulls down. So every functional's value may include some or all of that transfer, and a measured line may be split, or lie higher. ", "binding_energy_eV": {"r²SCAN": 535.22, "HSE06": 535.27, "PBEsol": 535.34}, "shifts": [{"from": "free MoO2Cl2's O bonded to Mo", "eV": {"r²SCAN": -3.18, "HSE06": -3.17, "PBEsol": -3.13}, "initial-state_part_in_r²SCAN_eV": -0.84, "final-state_part_in_r²SCAN_eV": -2.34}], "in_r²SCAN": {"bader_charge_without_and_with_the_hole_e": [-0.8, -0.55], "species'_gain_of_bader_electrons_with_the_hole": 0.58, "correction_for_the_hole's_images_already_included_eV": 2.5}}, {"line": "Ge 3d5/2", "atom": "Ge4", "which_is": "surface Ge bonded to 3 Ge, and to Mo of the species", "atoms_like_it_with_itself": 1, "bond_lengths_ang": {"Ge": [2.45, 2.45, 2.45], "species Mo": [2.57]}, "height_over_the_clean_face's_outermost_heavy_atom_ang": 0.0, "binding_energy_eV": {"r²SCAN": 33.75, "HSE06": 33.86, "PBEsol": 33.81}, "shifts": [{"from": "the substrate's own line", "eV": {"r²SCAN": -0.01, "HSE06": 0.05, "PBEsol": 0.0}, "initial-state_part_in_r²SCAN_eV": -0.06, "final-state_part_in_r²SCAN_eV": 0.05}], "in_r²SCAN": {"bader_charge_without_and_with_the_hole_e": [-0.15, -0.47], "correction_for_the_hole's_images_already_included_eV": 2.32}}], "agreement_of_the_functionals": {"shifts_whose_sign_they_agree_on": 3, "shifts_whose_sign_they_disagree_on": 0, "other_shifts_within_0.1_eV_of_zero_in_one_or_more": 1, "their_mean_span": "0.09 eV, or 4% of the shifts' mean size"}, "clean_face's_top_atoms'_binding_energies_in_r²SCAN_eV": ["Ge bonded to H and 3 Ge, 0.0 Å deep: 33.93", "Ge bonded to 4 Ge, 0.8 Å deep: 33.84"], "structure": {"about": "In Å, with z along the outward normal. The atoms with lines are numbered, and the rest of the species and the slab's nearest atoms follow.", "cell_ang": [[12.0, 0.0, 0.0], [-6.0, 10.392, 0.0], [0.0, 0.0, 23.0]], "atoms": ["Mo1 0.00 0.00 0.00", "Cl2 1.73 -1.14 0.91", "O3 -1.52 -0.63 0.35", "Ge4 0.09 -0.09 -2.57", "O 0.02 1.66 0.30", "Ge -1.93 1.08 -3.34", "Ge 0.08 -2.42 -3.32", "Ge 2.10 1.08 -3.33", "H -3.93 -0.08 -1.00", "H -1.94 3.38 -1.00", "H 2.10 3.37 -0.99", "H 2.09 -3.59 -1.00", "H 4.11 -0.07 -1.00", "H -1.91 -3.56 -0.99"]}, "run_times": ["the ground state of a slab in VASP, in PBEsol and then r²SCAN, with its answer to a field (75 atoms): 1,598 s on 16 vCPUs (AMD EPYC).", "the ground state of a slab in VASP, in PBEsol and then r²SCAN and then HSE06 (75 atoms): 3,031 s on 16 vCPUs (AMD EPYC).", "a core hole of a slab in VASP, in PBEsol and then r²SCAN, 4 runs (75 atoms): 404 to 788 s each on 16 vCPUs (AMD EPYC, Intel Xeon).", "a core hole of a slab in VASP, in PBEsol and then r²SCAN and then HSE06, 4 runs (75 atoms): 1,448 to 3,353 s each on 16 vCPUs (AMD EPYC, Intel Xeon).", "a core hole of a slab in VASP, in r²SCAN (75 atoms): 684 s on 16 vCPUs (Intel Xeon).", "a core hole of a slab in VASP, in r²SCAN and then HSE06 (75 atoms): 3,668 s on 16 vCPUs (AMD EPYC)."]}